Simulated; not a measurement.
{"material": "amorphous Hf₆₂La₂₄Al₁₄ oxide", "family": "optical oxide films and glasses", "design": {"base": "Hf", "second": "Al", "second_percent": 14, "third": "La", "third_percent": 24, "fourth": null, "fourth_percent": 0}, "nominal_atomic_percent": {"Al": 4.98, "Hf": 22.06, "La": 8.54, "O": 64.41}, "method": "One cell of this glass, which learned potentials quenched from the melt and DFT then relaxed. One cell's values scatter about the glass's. Springs kept the hot anions from pairing. So fast a quench leaves more disorder than a real glass has, and the composition may really crystallise or unmix. VASP then calculated the cells in r²SCAN+rVV10 at one k-point, without spin. A cell counts as relaxed if no force is over 0.15 eV/Å. A learned potential proposes how the ions follow a strain or a field, and directions in which it slides are pinned. That can leave one cell's modulus a fifth too high. The moduli are Voigt's averages, an upper bound. Neighbours are counted within 1.32 times the cation's usual distance to its three nearest anions, and their means are over the cations. The mean bond length averages each kind of bond's median. The formation energy is from the elements' crystals and molecules, whose runs had their own cutoff and k-meshes, with no correction. The electrons' responses are plain r²SCAN's. The spectrum is of independent electrons on a finer mesh, with the empty bands raised by HSE06's shift. Tauc's line is fitted where α is 30,000 to 200,000 per cm, and no gap is given where it ends well below the cells' lowest transitions. The index is at 633 nm, from ε∞ in a finite field, with that spectrum's dispersion.", "check_against_measurements": {"summary": "Against measurements on dense films and bulk glasses of oxides and oxynitrides, this method's mean error, and its root-mean-square error in a change, were: density 1% low and 5% (45 cases); Young's modulus 18% low and 21% (29 cases); index 1% high and 3% (34 cases); dielectric constant κ 3% low and 37% (76 cases); Tauc gap 13% low and 23% (31 cases, and 1 with no value). Over amorphous materials of all sorts, they were 1% high and 2% for 50 bond lengths, and 1% high and 13% for 53 coordination numbers. No formation energy or thermal conductivity was compared.", "properties": {"density": {"bar": "met", "least_change_taken_as_resolved": "12%"}, "Young's modulus": {"bar": "missed, with an error in a change of 21% (23% among films), against a bar of 11% and 64% for predicting no change", "least_change_taken_as_resolved": "26%"}, "refractive index": {"bar": "missed, with an error in a change of 4.1% among films, against a bar of 3.5% and 19% for predicting no change", "least_change_taken_as_resolved": "7%"}, "dielectric constant κ": {"bar": "missed, with an error in a change of 37% (45% among films), against a bar of 15% and 90% for predicting no change", "least_change_taken_as_resolved": "57%"}, "Tauc gap": {"bar": "missed, with an error in a change of 23%, against a bar of 9% and 39% for predicting no change", "least_change_taken_as_resolved": "26%"}, "mean bond length": {"bar": "missed, with an error in a change of 2.7% among films, against a bar of 2% and 22% for predicting no change", "least_change_taken_as_resolved": "4%"}, "mean coordination number": {"bar": "missed, with an error in a change of 13% (15% among films), against a bar of 10% and 69% for predicting no change", "least_change_taken_as_resolved": "17%"}}}, "atoms_in_the_cell": {"Al": 5, "Hf": 22, "La": 9, "O": 65}, "density_g_per_cm3": 8.045, "youngs_modulus_gpa": 117.843, "mean_coordination": 6.528, "mean_bond_length_angstrom": 2.197, "formation_energy_ev_per_atom": -3.704, "static_dielectric_constant": 20.073, "refractive_index": 2.042, "tauc_gap_ev": 5.6, "bulk_modulus_gpa": 102.861, "shear_modulus_gpa": 45.011, "electronic_dielectric_constant": 4.059, "hse06_gap_between_levels_at_gamma_ev": 5.389, "failures": [], "structure_from_the_learned_potential": {"cubic_cell_side_angstrom": 10.977, "positions_angstrom": {"Al": [[8.917, 3.11, 6.364], [7.378, 4.669, 9.359], [6.649, 9.64, 8.906], [2.163, 10.646, 4.066], [4.423, 0.702, 10.4]], "Hf": [[6.197, 3.365, 1.474], [7.975, 0.358, 6.871], [2.008, 5.287, 9.322], [4.512, 3.078, 8.702], [1.482, 6.911, 3.779], [9.003, 8.196, 5.413], [9.842, 5.693, 8.145], [9.729, 3.388, 0.104], [5.461, 9.673, 5.876], [6.085, 2.792, 5.422], [4.956, 0.645, 3.001], [10.848, 0.952, 1.917], [3.187, 0.687, 6.807], [8.123, 10.9, 3.616], [10.957, 1.115, 5.401], [4.096, 6.212, 1.177], [10.233, 8.882, 2.317], [6.314, 6.083, 4.083], [4.167, 8.502, 9.846], [4.223, 8.433, 3.199], [2.02, 9.737, 1.08], [0.222, 6.157, 0.796]], "La": [[9.455, 4.174, 3.399], [2.324, 3.184, 1.326], [1.833, 3.972, 6.017], [0.972, 0.788, 9.413], [7.734, 0.511, 0.02], [1.58, 8.466, 6.845], [7.448, 6.875, 0.592], [9.852, 8.732, 9.547], [4.979, 6.305, 7.318]], "O": [[6.755, 0.593, 5.068], [1.461, 1.424, 3.852], [6.974, 4.752, 2.712], [3.936, 0.32, 4.927], [5.544, 4.783, 5.398], [0.742, 10.229, 2.848], [6.03, 10.791, 7.504], [3.503, 1.179, 8.86], [5.134, 7.632, 5.133], [8.48, 8.933, 3.456], [7.368, 9.04, 6.236], [0.659, 5.387, 2.747], [6.708, 4.646, 0.008], [3.366, 6.498, 3.098], [10.866, 2.927, 1.898], [3.668, 8.367, 1.077], [9.677, 1.571, 6.975], [9.99, 7.519, 7.134], [3.649, 9.663, 7.005], [6.779, 0.494, 2.196], [2.537, 8.717, 4.336], [0.21, 6.642, 9.714], [5.981, 4.465, 8.346], [8.9, 4.791, 6.767], [7.308, 2.31, 7.034], [5.585, 8.314, 8.361], [10.647, 3.229, 5.334], [1.651, 0.957, 0.874], [0.54, 9.89, 8.359], [0.66, 4.729, 7.917], [0.595, 4.237, 10.703], [8.265, 10.56, 8.702], [1.734, 6.268, 5.628], [5.398, 2.539, 3.486], [10.085, 1.38, 10.819], [3.339, 4.718, 7.797], [5.638, 9.733, 3.752], [9.215, 10.63, 1.772], [1.43, 10.616, 5.725], [2.941, 10.166, 10.318], [1.515, 1.799, 6.987], [9.678, 1.242, 3.696], [0.186, 9.816, 0.26], [9.425, 5.15, 1.105], [3.317, 10.364, 2.626], [5.72, 7.133, 2.382], [2.935, 7.258, 8.764], [7.606, 8.889, 10.363], [4.371, 2.416, 6.678], [5.482, 10.271, 10.162], [10.712, 7.946, 4.197], [2.322, 5.909, 0.362], [8.169, 6.29, 9.234], [8.947, 3.843, 9.297], [9.398, 10.432, 5.503], [5.675, 2.071, 10.082], [4.382, 1.373, 1.159], [8.095, 6.546, 4.675], [3.08, 3.62, 10.033], [9.68, 7.634, 0.879], [8.082, 2.622, 1.152], [4.381, 4.296, 1.553], [7.955, 3.201, 4.811], [1.092, 7.865, 1.823], [5.112, 6.86, 10.552]]}}, "structure_relaxed_by_dft": {"cubic_cell_side_angstrom": 10.945, "positions_angstrom": {"Al": [[8.897, 3.109, 6.359], [7.344, 4.686, 9.317], [6.624, 9.597, 8.859], [2.172, 10.612, 4.094], [4.384, 0.699, 10.401]], "Hf": [[6.162, 3.277, 1.442], [7.946, 0.359, 6.833], [1.992, 5.252, 9.29], [4.505, 3.077, 8.684], [1.509, 6.885, 3.778], [8.982, 8.173, 5.38], [9.808, 5.684, 8.098], [9.691, 3.403, 0.056], [5.438, 9.638, 5.857], [6.06, 2.79, 5.432], [4.923, 0.667, 3.033], [10.735, 0.904, 1.751], [3.186, 0.654, 6.812], [8.082, 10.893, 3.59], [10.927, 1.099, 5.358], [4.099, 6.179, 1.155], [10.217, 8.875, 2.333], [6.313, 6.039, 4.045], [4.144, 8.484, 9.79], [4.24, 8.421, 3.171], [2.033, 9.731, 1.102], [0.236, 6.15, 0.805]], "La": [[9.409, 4.069, 3.343], [2.293, 3.186, 1.355], [1.83, 3.894, 5.98], [0.971, 0.82, 9.339], [7.665, 0.501, 10.941], [1.547, 8.413, 6.836], [7.431, 6.838, 0.61], [9.807, 8.699, 9.546], [4.895, 6.289, 7.239]], "O": [[6.712, 0.608, 5.056], [1.633, 1.493, 4.049], [6.961, 4.697, 2.698], [3.97, 0.209, 4.962], [5.538, 4.78, 5.392], [0.729, 10.29, 2.873], [5.99, 10.76, 7.478], [3.515, 1.177, 8.849], [5.14, 7.622, 5.094], [8.461, 8.918, 3.452], [7.369, 9.056, 6.202], [0.687, 5.348, 2.74], [6.693, 4.611, 0.002], [3.376, 6.491, 3.071], [10.832, 2.879, 1.832], [3.669, 8.358, 1.065], [9.653, 1.56, 6.944], [9.971, 7.521, 7.113], [3.625, 9.603, 7.057], [6.745, 0.682, 2.201], [2.539, 8.693, 4.315], [0.203, 6.618, 9.694], [5.947, 4.476, 8.31], [8.852, 4.805, 6.712], [7.285, 2.311, 7.054], [5.58, 8.266, 8.311], [10.611, 3.212, 5.325], [1.638, 0.973, 0.855], [0.548, 9.835, 8.383], [0.643, 4.706, 7.883], [0.604, 4.208, 10.656], [8.231, 10.51, 8.654], [1.812, 6.224, 5.614], [5.283, 2.56, 3.541], [10.01, 1.37, 10.698], [3.319, 4.649, 7.776], [5.688, 9.721, 3.676], [9.093, 10.567, 1.739], [1.411, 10.549, 5.739], [2.924, 10.154, 10.298], [1.499, 1.756, 7.042], [9.682, 1.241, 3.615], [0.143, 9.84, 0.368], [9.405, 5.139, 1.077], [3.299, 10.345, 2.638], [5.715, 7.107, 2.361], [2.912, 7.21, 8.732], [7.567, 8.879, 10.349], [4.352, 2.384, 6.66], [5.454, 10.249, 10.113], [10.717, 7.945, 4.213], [2.314, 5.901, 0.355], [8.162, 6.295, 9.22], [8.912, 3.85, 9.219], [9.365, 10.429, 5.444], [5.669, 2.086, 10.137], [4.334, 1.378, 1.184], [8.087, 6.531, 4.64], [3.08, 3.602, 10.026], [9.666, 7.613, 0.91], [8.105, 2.633, 1.144], [4.388, 4.272, 1.548], [7.936, 3.123, 4.803], [1.107, 7.867, 1.837], [5.106, 6.855, 10.509]]}}, "run_times": ["melt and quench on the learned potential PET-MAD-S 1.6 (with VASP's single points, to correct its pressure), 6 runs (96 to 104 atoms): 6,024 to 8,509 s each on 4 vCPUs (AMD EPYC).", "r²SCAN+rVV10 relaxation in VASP, 6 runs (96 to 104 atoms): 339 to 832 s each on 16 vCPUs (AMD EPYC, Intel Xeon).", "r²SCAN response to a field in VASP, 4 runs (96 to 104 atoms): 1,770 to 3,020 s each on 16 vCPUs (AMD EPYC, Intel Xeon).", "r²SCAN+rVV10 force constants in VASP, 4 runs (96 to 104 atoms): 714 to 1,196 s each on 16 vCPUs (AMD EPYC, Intel Xeon).", "r²SCAN+rVV10 elastic constants in VASP, 6 runs (96 to 104 atoms): 1,048 to 2,717 s each on 16 vCPUs (AMD EPYC, Intel Xeon).", "HSE06 levels in VASP, 4 runs (96 to 104 atoms): 224 to 409 s each on 16 vCPUs (Intel Xeon).", "r²SCAN optical spectrum in VASP, 4 runs (96 to 104 atoms): 770 to 1,151 s each on 16 vCPUs (AMD EPYC, Intel Xeon)."]}